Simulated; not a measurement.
{"formula": "BaSrLaNbO6", "space_group": "P222", "property": "spin–orbit splittings at the band edges", "method": {"name": "r²SCAN with spin–orbit coupling", "program": "dft", "known_error": "In our tests on 11 semiconductors with no atom heavier than tellurium, r²SCAN's split-off energies were typically 5% under the measured ones (in Carrier and Wei, arXiv:cond-mat/0403409), while its gaps are usually too narrow, and its spin splittings have had only one test against measurement (Sakano et al., arXiv:1205.3005)."}, "notes": ["The bands, and so the gap, were made self-consistent with spin–orbit coupling, with no atom moved.", "Coordinates of k are in the reciprocal axes of the conventional cell.", "The remaining notes are on the crystal's structure and ground state.", "In a wide-gap oxide of Ti, V, Nb, Ta, Mo or W, the gap in r²SCAN is typically 0 to 15% below the measured edge of absorption, by our tests."], "values": {"r²SCAN_gap_without_the_coupling_eV": 3.66, "r²SCAN_gap_with_the_coupling_eV": 3.65, "valence_top_at": "near k = (0.17, 0, 0.12)", "conduction_bottom_at": "Γ", "valence_spin_splitting_meV": 2, "conduction_spin_splitting_meV": 0, "conduction_spin_splitting_coefficient_α_eV_Å": "under 0.05"}, "structure": {"cell": {"a": 8.595, "b": 8.589, "c": 8.534}, "sites": [["Ba", "1a", 0, 0, 0], ["Ba", "1b", 0.5, 0, 0], ["Ba", "1c", 0, 0.5, 0], ["Ba", "1g", 0, 0.5, 0.5], ["Sr", "1d", 0, 0, 0.5], ["Sr", "1e", 0.5, 0.5, 0], ["Sr", "1f", 0.5, 0, 0.5], ["Sr", "1h", 0.5, 0.5, 0.5], ["La", "4u", 0.2519, 0.251, 0.2507], ["Nb", "4u", 0.2533, 0.2488, 0.745], ["O", "4u", 0.0241, 0.2713, 0.7851], ["O", "4u", 0.2036, 0.207, 0.5208], ["O", "4u", 0.2406, 0.022, 0.7927], ["O", "4u", 0.2738, 0.4775, 0.7006], ["O", "4u", 0.2968, 0.2905, 0.9741], ["O", "4u", 0.4795, 0.2244, 0.6972]], "relaxed_in": "r²SCAN", "starting_structure": "a calculated one from the Materials Project"}, "ground_state": {"method": "r²SCAN", "program": "dft", "energy_above_hull_meV_per_atom": 38, "magnetic_order": "none"}, "notes_on_the_results": {"notes": ["Without the coupling, neither edge is a threefold level that lies clear of the other bands, so no split-off energy is given.", "Spins at the valence edge: the band's two branches lie 2.0 meV apart. The edge lies 0.153 Å⁻¹ from Γ, where time reversal makes them meet, and 17 meV higher than the band there. That is more than the splitting, so the edge has been moved by something else, and no linear coefficient describes it.", "Spins at the conduction edge: the band's two branches lie within 1 meV of each other. Near Γ they have no splitting that is linear in k, or one with a coefficient under 0.05 eV Å. The fit gives about 0.005, which is too small to be resolved here."]}, "run_times": {"this_property": ["r²SCAN+SOC single point with band energies (40 atoms, 3×3×3 k-mesh, with a search for the band edges over many further k-points): 7.6 min on 16 vCPUs (Intel Xeon)."]}}